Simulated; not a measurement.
{"formula": "C7H12O10PbS", "space_group": "P-1", "property": "band gap under pressure", "method": {"name": "r²SCAN+rVV10, from cells of slightly less and more volume with the shape and atoms relaxed, at 0 K", "program": "dft", "known_error": "In our tests of r²SCAN on nine mostly stiff crystals without moments, the gap's dE/d ln V was on average 1.0 eV from the measured one and its dE/dP 7 meV per GPa, though a soft crystal's error per GPa can be many times that."}, "notes": ["Its molecules, chains or layers are only weakly bound to one another, so the modulus, and any slope per GPa, is rough.", "The slopes leave out spin–orbit coupling, which can change them.", "The remaining notes are on the crystal's structure and ground state.", "The gap in r²SCAN+rVV10 is typically 20 to 30% too narrow, by our tests."], "caution": "Some of these results are doubtful; see the notes after them.", "values": {"gap_slope_with_pressure_meV_per_GPa": -37.7, "gap_slope_with_log_volume_eV": 1.14, "least_direct_gap_slope_with_log_volume_eV": 0.15, "hydrostatic_bulk_modulus_GPa": 30.2}, "structure": {"cell": {"a": 7.397, "b": 8.999, "c": 9.753, "alpha": 69.82, "beta": 76.94, "gamma": 78.94}, "sites": [["Pb", "2i", 0.2366, 0.1358, 0.4494], ["H", "2i", 0.0557, 0.5968, 0.7227], ["H", "2i", 0.0268, 0.2761, 0.9852], ["H", "2i", 0.0969, 0.8108, 0.7634], ["H", "2i", 0.0439, 0.5034, 0.3369], ["H", "2i", 0.2068, 0.4844, 0.1268], ["H", "2i", 0.2296, 0.202, 0.7744], ["H", "2i", 0.2651, 0.5916, 0.8767], ["H", "2i", 0.347, 0.6654, 0.7035], ["H", "2i", 0.3879, 0.4062, 0.0567], ["H", "2i", 0.399, 0.4503, 0.4027], ["H", "2i", 0.4145, 0.7495, 0.0713], ["H", "2i", 0.4924, 0.3147, 0.5257], ["C", "2i", 0.1013, 0.0529, 0.1471], ["C", "2i", 0.1108, 0.1604, 0.0032], ["C", "2i", 0.2144, 0.9048, 0.1701], ["C", "2i", 0.2245, 0.1185, 0.8856], ["C", "2i", 0.3296, 0.8643, 0.0515], ["C", "2i", 0.3339, 0.9698, 0.9079], ["C", "2i", 0.4586, 0.9274, 0.7816], ["O", "2i", 0.0093, 0.9135, 0.7354], ["O", "2i", 0.0318, 0.6854, 0.3731], ["O", "2i", 0.0663, 0.4171, 0.2932], ["O", "2i", 0.1839, 0.8441, 0.4579], ["O", "2i", 0.2311, 0.6515, 0.7762], ["O", "2i", 0.3072, 0.5074, 0.0397], ["O", "2i", 0.3732, 0.6515, 0.344], ["O", "2i", 0.4212, 0.1954, 0.1939], ["O", "2i", 0.4418, 0.3349, 0.4358], ["O", "2i", 0.4486, 0.0174, 0.6496], ["S", "2i", 0.1997, 0.7624, 0.3485]], "relaxed_in": "r²SCAN+rVV10", "starting_structure": "a measured one from the Crystallography Open Database"}, "ground_state": {"method": "r²SCAN+rVV10", "program": "dft", "energy_above_hull_meV_per_atom": 105, "band_gap_eV": 3.55, "band_gap_with_spin_orbit_eV": 3.52, "magnetic_order": "none"}, "notes_on_the_results": {"notes": ["With 2% less and more volume (steps of 0.02 in ln V), and the shape and atoms relaxed, the pressure changes by +0.64 and −0.57 GPa, which is a bulk modulus of 30.2 GPa. Each 1% of volume changes a by 0.54%, b by 0.26% and c by 0.21%, and the angles too.", "The r²SCAN+rVV10 gap changes by −24 meV when squeezed and by +21 meV when stretched, so dE/d ln V is 1.14 eV and dE/dP is −37.7 meV per GPa.", "The least direct gap changes by −4 meV when squeezed and by +2 meV when stretched, so its dE/d ln V is 0.15 eV and its dE/dP is −4.8 meV per GPa.", "A slope of under 1 eV in the volume is within the method's error, so even its sign is unsure."]}, "run_times": {"this_property": ["r²SCAN+rVV10 relaxation in a fixed cell, 9 runs (62 atoms, 75 k-points): from 40 s (2 steps) to 2.0 min (9 steps) on 16 vCPUs (AMD EPYC), summing to 13 min.", "r²SCAN+rVV10 single point with band energies, 3 runs (62 atoms, bands at 66 k-points): from 23 s (18 k-points) to 38 s (24 k-points) on 16 vCPUs (AMD EPYC), summing to 85 s.", "Together these used 3.8 vCPU-hours."]}}